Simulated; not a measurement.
{"material": "amorphous SiO₂/largely crystalline HfO₂ with an oxide layer of 50% Lu and 50% Nd", "family": "dipole layers between amorphous silica and largely crystalline hafnia", "design": {"dopant": "Lu", "codopant": "Nd", "share": 50}, "added_cations_1e14_per_cm2": {"Lu": 3.63, "Nd": 3.63}, "method": "Learned potentials made this structure. NEP89 quenched the two films, and PET-MAD relaxed them, and then, with every mass set to 25 u, melted the middle of the stack at 5000 K, held it at 3200 K for 4.5 ps, cooled it to 1400 K in 9 ps and then to 100 K, and relaxed it. r²SCAN in our DFT code at 500 eV (PAW, Γ point, dipole correction) then relaxed it for up to 12 steps, towards 0.12 eV/Å. Atoms tagged 0 stayed where the potentials put them, and those tagged 2 moved as one body. The undoped stacks' and crystalline oxides' values were calculated beforehand in our DFT code, with the same PAW files. A threshold shift is the vacuum step of a blank, which is the same stack with a layer of HfO₂, less this stack's. The learned potential is poor for open 4f shells, so it melted La in place of Nd, and only the DFT relaxation tells the two apart. There Nd is trivalent, with its 4f electrons held in the core, so their levels are left out of the gap.", "check_against_measurements": "This method missed its check: for six elements, differences between mean shifts were 0.32 V off, where 0.25 was allowed and predicting no change gives 0.44. That supports a large change's direction, and not its size. The other quantities are unchecked. No measured shift was compared for Lu. No measured shift was compared for Nd.", "limits": "There is no silicon channel, gate metal or fixed charge, and the layer was put at the interface by hand. The potentials have no explicit long-range electrostatics. PET-MAD's energies favour large dipoles more than r²SCAN's do, so it probably exaggerates differences between layers. The slab's free faces can set its gap. The melt's height is fixed by an assumed volume for each oxide, which the added thickness mostly repeats.", "note": "This is one small glass. Its step scatters from glass to glass by 0.6 to 1.2 V, depending on the layer, so only the mean of many is a prediction. A state's shares are as our DFT code divides it among the atoms, and another division would give other shares.", "caution": "Some of these results are doubtful; see the notes after them.", "zero_of_the_shifts": "The blank only adds HfO₂ to HfO₂, which should shift nothing, yet its vacuum step lies 0.26 ± 0.05 V from that of the stack with no layer, for an unknown cause. So the zero of these shifts is unsure by about that much, and those from the blank were mostly more negative than the measured ones.", "threshold_shift_of_all_cells_V": {"mean": -0.295, "standard_error": 0.064, "cells": 128, "mean_from_the_stack_with_no_layer": -0.03}, "r2SCAN": {"vacuum_step_hafnia_less_silica_eV": -0.515, "slab_gap_eV": 4.213, "highest_filled_state_shares": {"O": 0.94, "Si": 0.0, "Hf": 0.05, "Nd": 0.0, "Lu": 0.0}, "lowest_empty_state_shares": {"O": 0.4, "Si": 0.0, "Hf": 0.59, "Nd": 0.0, "Lu": 0.0}, "threshold_shift_V": -0.032, "largest_force_left_eV_per_angstrom": 0.059, "dopants": {"Lu": {"effective_coordination_number": 5.48, "oxygen_bond_angstrom": 2.226, "share_of_its_oxygens_on_Si": 0.84, "share_of_its_oxygens_on_Hf": 0.26}, "Nd": {"effective_coordination_number": 5.58, "oxygen_bond_angstrom": 2.416, "share_of_its_oxygens_on_Si": 0.41, "share_of_its_oxygens_on_Hf": 0.59}}, "Si_O_Si_bridges": 40, "oxygens_on_one_Si": 16, "O_O_bonds": 0}, "structure_from_the_learned_potentials": {"cell_angstrom": [10.5, 10.5, 29.0], "elements": "O O Si Si O O O O O Si O O O Si Si Si O O Si O Si O O Si O Si O Si O O O O O O O Si Si O Si O Si Si Si O O O Si Si O Si O O O O Si O O Si O O O O O O Si O O O O O Si O Hf O O O O Hf Hf Hf O O O O O Hf O Hf O Hf O O O O Hf Hf O O Hf O O O Hf Hf Hf O O O O Hf O O Hf O O Hf Hf O O O O O O O O Hf O Hf O O O O Hf O O O Hf Hf O Hf O O Hf O O Nd Lu O O Lu O Nd Lu Nd O O Nd O O Lu O O O O", "tags": "01011100010100111110101100111011011000000010000101000001101110110101001122121222111121212111222212121112122211222112112212211112111212212221121211111111111111111111", "positions_angstrom": [[4.548, 9.423, 6.101], [9.843, 3.478, 9.151], [1.286, 8.733, 8.71], [0.243, 2.201, 9.602], [2.267, 0.74, 15.571], [3.66, 0.408, 13.37], [8.358, 1.677, 8.272], [8.595, 7.397, 7.565], [8.01, 4.345, 7.377], [4.438, 5.379, 9.832], [7.079, 8.586, 5.612], [9.896, 1.021, 10.362], [4.397, 6.359, 8.488], [4.321, 5.8, 6.992], [6.735, 1.1, 14.646], [2.751, 10.161, 14.406], [9.092, 8.924, 9.693], [5.762, 7.359, 16.557], [8.67, 5.576, 11.503], [0.946, 1.65, 8.254], [9.355, 7.437, 9.018], [2.76, 8.645, 8.023], [5.955, 1.434, 9.518], [2.622, 3.447, 11.178], [8.089, 6.135, 5.386], [7.242, 4.876, 6.032], [6.81, 10.035, 14.939], [4.709, 2.478, 9.396], [2.982, 4.83, 10.378], [6.336, 0.711, 5.13], [5.164, 6.074, 11.091], [1.238, 5.816, 14.458], [6.229, 2.314, 7.169], [5.427, 6.784, 13.824], [3.622, 4.031, 17.668], [0.662, 1.818, 6.643], [0.393, 9.435, 6.036], [3.767, 2.085, 8.104], [6.037, 2.273, 5.571], [2.039, 2.406, 6.067], [8.977, 3.139, 7.841], [6.831, 1.205, 8.17], [10.082, 9.907, 10.526], [0.237, 0.528, 5.737], [6.647, 10.227, 7.549], [4.456, 2.57, 5.431], [3.451, 2.866, 6.686], [10.331, 10.14, 13.485], [1.895, 8.942, 5.594], [10.228, 5.504, 13.975], [9.952, 2.892, 6.558], [6.951, 3.549, 5.06], [3.434, 4.455, 6.968], [9.718, 8.455, 5.442], [8.378, 7.651, 5.978], [3.886, 2.398, 10.814], [1.274, 2.787, 10.645], [3.227, 8.516, 6.449], [10.381, 1.254, 13.477], [2.549, 3.397, 12.761], [0.168, 2.365, 16.432], [3.613, 6.975, 6.122], [8.451, 3.997, 11.528], [5.222, 4.024, 9.326], [6.135, 9.835, 6.051], [8.805, 6.3, 10.035], [0.512, 7.299, 8.887], [9.584, 9.251, 14.589], [0.296, 9.447, 7.649], [5.799, 5.492, 6.426], [5.814, 5.808, 12.591], [1.135, 9.553, 10.102], [1.525, 0.134, 22.41], [5.36, 8.888, 21.931], [10.016, 7.466, 19.601], [0.157, 0.138, 23.883], [7.673, 1.589, 18.179], [9.362, 1.884, 23.511], [1.525, 7.134, 22.409], [9.362, 8.882, 23.513], [5.493, 4.325, 13.149], [3.096, 8.76, 15.19], [2.464, 7.145, 20.151], [0.363, 8.523, 17.007], [5.405, 7.137, 23.889], [6.598, 7.039, 18.508], [8.217, 0.134, 23.939], [2.969, 4.986, 19.332], [2.637, 1.884, 22.127], [9.677, 5.322, 19.722], [1.856, 3.553, 20.292], [9.719, 0.167, 19.577], [0.158, 7.137, 23.884], [8.217, 3.634, 23.938], [4.11, 8.882, 23.514], [6.774, 7.134, 22.415], [5.103, 5.795, 18.996], [0.11, 5.39, 21.926], [8.663, 8.958, 20.018], [7.885, 1.884, 22.127], [8.158, 5.62, 18.447], [4.285, 3.673, 20.171], [5.813, 3.877, 18.783], [1.525, 3.634, 22.41], [3.502, 9.086, 20.155], [8.216, 7.133, 23.94], [5.406, 0.136, 23.888], [7.886, 5.385, 22.126], [2.108, 0.115, 20.411], [3.327, 1.876, 19.993], [7.888, 8.883, 22.127], [5.406, 3.636, 23.89], [4.109, 5.383, 23.516], [7.274, 7.365, 20.362], [9.604, 3.377, 19.224], [4.11, 1.883, 23.516], [3.85, 1.916, 16.695], [4.717, 10.408, 16.995], [0.111, 8.888, 21.927], [5.359, 5.389, 21.932], [5.079, 8.533, 18.865], [0.157, 3.635, 23.882], [2.965, 3.635, 23.938], [9.338, 6.475, 14.959], [2.562, 9.122, 18.341], [6.102, 0.118, 18.544], [6.31, 4.282, 16.841], [6.774, 0.133, 22.416], [4.61, 0.25, 19.966], [7.107, 3.419, 20.268], [3.293, 3.184, 15.189], [2.965, 0.134, 23.938], [1.265, 7.465, 18.412], [0.11, 1.889, 21.925], [2.638, 8.884, 22.123], [7.225, 0.11, 20.353], [9.361, 5.384, 23.512], [6.774, 3.634, 22.415], [5.359, 1.889, 21.932], [8.545, 1.853, 19.959], [2.846, 6.771, 17.212], [2.964, 7.134, 23.937], [4.072, 8.478, 16.982], [2.637, 5.384, 22.125], [6.664, 1.501, 13.033], [4.468, 5.23, 15.693], [8.601, 2.492, 12.954], [2.5, 1.61, 18.194], [8.032, 2.007, 15.057], [0.771, 7.846, 15.098], [9.981, 5.96, 12.415], [0.629, 0.451, 17.643], [4.526, 2.373, 13.275], [8.687, 3.486, 16.716], [1.37, 9.556, 13.668], [9.85, 3.925, 14.18], [7.4, 7.936, 14.681], [7.41, 6.247, 12.357], [5.405, 1.817, 15.259], [1.235, 2.709, 14.611], [5.116, 2.008, 18.353], [7.616, 8.966, 18.282], [9.752, 9.608, 12.066], [0.867, 5.454, 18.66]]}, "structure_after_r2SCAN": {"cell_angstrom": [10.5, 10.5, 29.0], "elements": "O O Si Si O O O O O Si O O O Si Si Si O O Si O Si O O Si O Si O Si O O O O O O O Si Si O Si O Si Si Si O O O Si Si O Si O O O O Si O O Si O O O O O O Si O O O O O Si O Hf O O O O Hf Hf Hf O O O O O Hf O Hf O Hf O O O O Hf Hf O O Hf O O O Hf Hf Hf O O O O Hf O O Hf O O Hf Hf O O O O O O O O Hf O Hf O O O O Hf O O O Hf Hf O Hf O O Hf O O Nd Lu O O Lu O Nd Lu Nd O O Nd O O Lu O O O O", "tags": "01011100010100111110101100111011011000000010000101000001101110110101001122121222111121212111222212121112122211222112112212211112111212212221121211111111111111111111", "positions_angstrom": [[4.548, 9.423, 6.101], [9.857, 3.494, 9.136], [1.286, 8.733, 8.71], [0.278, 2.241, 9.601], [2.619, 0.882, 15.433], [3.995, 0.509, 13.228], [8.358, 1.677, 8.272], [8.595, 7.397, 7.565], [8.01, 4.345, 7.377], [4.515, 5.402, 9.833], [7.079, 8.586, 5.612], [9.937, 1.065, 10.366], [4.397, 6.359, 8.488], [4.321, 5.8, 6.992], [7.019, 1.19, 14.504], [3.067, 10.292, 14.266], [9.125, 8.958, 9.721], [6.251, 7.462, 16.371], [8.771, 5.645, 11.477], [0.946, 1.65, 8.254], [9.362, 7.474, 9.015], [2.76, 8.645, 8.023], [5.956, 1.432, 9.507], [2.685, 3.478, 11.162], [8.089, 6.135, 5.386], [7.242, 4.876, 6.032], [7.085, 10.12, 14.719], [4.735, 2.494, 9.376], [3.062, 4.867, 10.388], [6.336, 0.711, 5.13], [5.287, 6.125, 11.05], [1.47, 5.964, 14.298], [6.229, 2.314, 7.169], [5.589, 6.988, 13.754], [4.104, 4.098, 17.585], [0.662, 1.818, 6.643], [0.393, 9.435, 6.036], [3.767, 2.085, 8.104], [6.037, 2.273, 5.571], [2.039, 2.406, 6.067], [8.977, 3.139, 7.841], [6.831, 1.205, 8.17], [10.131, 9.949, 10.533], [0.237, 0.528, 5.737], [6.647, 10.227, 7.549], [4.456, 2.57, 5.431], [3.451, 2.866, 6.686], [10.606, 10.276, 13.448], [1.895, 8.942, 5.594], [10.447, 5.636, 13.886], [9.952, 2.892, 6.558], [6.951, 3.549, 5.06], [3.434, 4.455, 6.968], [9.718, 8.455, 5.442], [8.378, 7.651, 5.978], [3.921, 2.421, 10.785], [1.316, 2.855, 10.625], [3.227, 8.516, 6.449], [10.684, 1.384, 13.393], [2.69, 3.44, 12.739], [0.516, 2.368, 16.389], [3.613, 6.975, 6.122], [8.507, 4.083, 11.509], [5.268, 4.035, 9.301], [6.135, 9.835, 6.051], [8.807, 6.328, 9.996], [0.512, 7.299, 8.887], [9.919, 9.415, 14.605], [0.296, 9.447, 7.649], [5.799, 5.492, 6.426], [5.948, 5.968, 12.562], [1.169, 9.582, 10.08], [2.109, 0.2, 22.251], [5.944, 8.955, 21.772], [10.537, 7.536, 19.438], [0.74, 0.204, 23.724], [8.118, 1.726, 18.046], [9.946, 1.95, 23.351], [2.108, 7.2, 22.25], [9.946, 8.949, 23.354], [5.654, 4.507, 13.177], [3.417, 8.914, 15.077], [2.99, 7.207, 20.0], [0.843, 8.612, 16.912], [5.989, 7.203, 23.73], [7.105, 7.11, 18.325], [8.8, 0.2, 23.78], [3.491, 5.065, 19.266], [3.221, 1.95, 21.967], [10.183, 5.409, 19.558], [2.391, 3.604, 20.15], [10.219, 0.246, 19.368], [0.741, 7.203, 23.724], [8.8, 3.701, 23.778], [4.693, 8.949, 23.355], [7.357, 7.201, 22.256], [5.613, 5.88, 18.843], [0.693, 5.456, 21.767], [9.174, 9.028, 19.832], [8.469, 1.951, 21.968], [8.674, 5.673, 18.253], [4.82, 3.748, 20.072], [6.311, 3.945, 18.672], [2.108, 3.701, 22.25], [4.027, 9.147, 19.982], [8.8, 7.2, 23.781], [5.989, 0.202, 23.729], [8.469, 5.452, 21.967], [2.644, 0.174, 20.257], [3.854, 1.942, 19.848], [8.471, 8.95, 21.968], [5.989, 3.702, 23.73], [4.693, 5.45, 23.356], [7.815, 7.421, 20.18], [10.111, 3.459, 19.068], [4.694, 1.949, 23.357], [4.255, 2.058, 16.606], [5.167, 10.519, 16.874], [0.694, 8.955, 21.768], [5.943, 5.455, 21.773], [5.575, 8.605, 18.671], [0.74, 3.702, 23.722], [3.548, 3.701, 23.778], [9.58, 6.663, 14.814], [3.06, 9.192, 18.184], [6.58, 0.2, 18.401], [6.739, 4.355, 16.708], [7.358, 0.2, 22.257], [5.139, 0.306, 19.845], [7.648, 3.505, 20.128], [3.621, 3.342, 15.124], [3.548, 0.2, 23.779], [1.799, 7.514, 18.246], [0.693, 1.955, 21.765], [3.222, 8.951, 21.964], [7.758, 0.188, 20.19], [9.945, 5.45, 23.352], [7.357, 3.701, 22.256], [5.942, 1.956, 21.772], [9.075, 1.935, 19.806], [3.358, 6.857, 16.995], [3.548, 7.2, 23.777], [4.542, 8.598, 16.78], [3.221, 5.451, 21.966], [6.924, 1.665, 12.917], [4.893, 5.315, 15.655], [8.889, 2.593, 12.905], [2.956, 1.656, 18.088], [8.323, 2.058, 14.966], [1.095, 7.988, 14.969], [10.138, 5.993, 12.305], [1.14, 0.475, 17.517], [4.764, 2.515, 13.221], [9.054, 3.483, 16.634], [1.665, 9.709, 13.533], [10.098, 4.056, 14.185], [7.661, 8.024, 14.48], [7.557, 6.386, 12.338], [5.708, 1.917, 15.134], [1.537, 2.83, 14.603], [5.561, 2.091, 18.25], [8.092, 9.049, 18.125], [9.901, 9.688, 12.095], [1.403, 5.519, 18.542]]}, "notes_on_the_results": {"known_limit": "Where our DFT code holds a lanthanide's 4f shell in the core, it uses pslibrary's PAW files with an added f projector. That projector was set by agreement with VASP, so a repeat in VASP isn't wholly independent. "}, "run_times": ["melt and quench of 2 cells with the learned potential PET-MAD, 64 runs (164 atoms): 2,451 to 6,297 s each on 4 vCPUs (AMD EPYC, Intel Xeon).", "r²SCAN relaxation in our DFT code, 128 runs (164 atoms): 128 to 1,250 s each on 16 vCPUs (AMD EPYC, Intel Xeon).", "HSE06 single point in our DFT code, 4 runs (164 atoms): 422 to 1,020 s each on 16 vCPUs (AMD EPYC, Intel Xeon)."]}